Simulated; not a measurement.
{"formula": "Li3Sc2(PO4)3", "space_group": "P2_1/c", "property": "relaxed structure and formation energy", "method": {"name": "r²SCAN", "program": "dft", "known_error": "On oxides and halides in our tests, it missed measured formation enthalpies by 0.07 eV per atom and volumes by 1% on average. Its competing phases and elements may have used any of our builds. Put on one zero, their energies agreed within 0.13 meV per atom in nine of ten, but about one magnetic run in fifty ended in another state."}, "notes": ["A learned potential took the relaxation's first steps, and DFT finished it. No distortion of lower symmetry was looked for, except any that an order of spins or orbitals brings, so the crystal may be unstable against one.", "The hull is built from a list of measured and predicted phases of these elements, in the same method. Most of those were relaxed by a learned potential and then loosely by DFT, which in a few left the potential's cell as it was.", "In our tests the cohesive energies of 22 transition metals missed by 0.4 eV per atom on average, and a compound carries its elements' errors in proportion.", "A label such as Li1 counts that element's sites, in the structure's order.", "The formation energy is relative to bcc Li, hcp Sc (ferromagnetic in r²SCAN, unlike the real metal; the moments lower that metal by about 40 meV per Sc atom), black P (measured enthalpies usually start from red P or else from white P, which lies higher) and O₂ molecules.", "The gap in r²SCAN is typically 20 to 30% too narrow, by our tests."], "structure": {"cell": {"a": 8.876, "b": 8.803, "c": 15.15, "beta": 126.01}, "sites": [["Li", "4e", 0.1102, 0.2308, 0.3211], ["Li", "4e", 0.2745, 0.0837, 0.1998], ["Li", "4e", 0.3337, 0.7053, 0.2572], ["Sc", "4e", 0.1487, 0.5473, 0.3929], ["Sc", "4e", 0.3521, 0.5345, 0.1067], ["P", "4e", 0.027, 0.2454, 0.9899], ["P", "4e", 0.2465, 0.5962, 0.8475], ["P", "4e", 0.4465, 0.1151, 0.8464], ["O", "4e", 0.028, 0.1369, 0.0701], ["O", "4e", 0.0949, 0.1637, 0.9295], ["O", "4e", 0.1133, 0.0289, 0.2686], ["O", "4e", 0.1551, 0.7448, 0.31], ["O", "4e", 0.1612, 0.1257, 0.5571], ["O", "4e", 0.1712, 0.6969, 0.0971], ["O", "4e", 0.2627, 0.0951, 0.8341], ["O", "4e", 0.3089, 0.562, 0.9621], ["O", "4e", 0.3866, 0.5942, 0.5346], ["O", "4e", 0.4088, 0.6007, 0.8361], ["O", "4e", 0.4512, 0.2241, 0.3082], ["O", "4e", 0.457, 0.5089, 0.2774]], "relaxed_in": "r²SCAN", "before_relaxation": {"source": "a calculated one from the Materials Project", "space_group": "P2_1/c", "cell": {"a": 8.958, "b": 8.912, "c": 15.309, "beta": 125.79}, "sites": [["Li", "4e", 0.1096, 0.2324, 0.3204], ["Li", "4e", 0.2787, 0.0848, 0.2], ["Li", "4e", 0.3301, 0.7063, 0.2555], ["Sc", "4e", 0.1489, 0.5476, 0.3934], ["Sc", "4e", 0.3518, 0.5341, 0.1057], ["P", "4e", 0.0283, 0.2455, 0.9904], ["P", "4e", 0.2452, 0.595, 0.8475], ["P", "4e", 0.449, 0.1132, 0.8471], ["O", "4e", 0.0286, 0.1392, 0.071], ["O", "4e", 0.0905, 0.1614, 0.928], ["O", "4e", 0.11, 0.0285, 0.2692], ["O", "4e", 0.1566, 0.7455, 0.3113], ["O", "4e", 0.1674, 0.1291, 0.5569], ["O", "4e", 0.1673, 0.6925, 0.0945], ["O", "4e", 0.2671, 0.0939, 0.8368], ["O", "4e", 0.3091, 0.5615, 0.9621], ["O", "4e", 0.3832, 0.5903, 0.5354], ["O", "4e", 0.4059, 0.5974, 0.8346], ["O", "4e", 0.4548, 0.2263, 0.31], ["O", "4e", 0.4564, 0.5098, 0.2767]]}}, "values": {"formation_energy_eV_per_atom": -2.915, "energy_above_hull_meV_per_atom": 19, "cohesive_energy_eV_per_atom": 5.77, "band_gap_eV": 5.49, "gap_is_direct": false, "least_direct_gap_eV": 5.52, "density_g_per_cm3": 2.74, "volume_Å3_per_atom": 11.97, "magnetic_order": "none", "dimensions_of_bonding": 3, "is_polar": false, "nearest_neighbours_Å": {"P–O": 1.51, "Li–O": 1.91, "Sc–O": 1.98}, "neighbours": {"Li1": "4 O at 1.95 to 2.00 Å [LiO₄, with angles of 86 to 143°]", "Li2": "5 O (2 at 1.91 to 1.95 and 3 at 2.26 to 2.33 Å, the nearest two 125° apart)", "Li3": "5 O (4 at 1.96 to 2.18 and 1 at 2.62 Å) [1 more O at 3.10 Å]", "Sc1 and Sc2": "6 O at 1.98 to 2.20 Å [ScO₆ octahedron, uneven bonds, angles 75 to 101°]", "P1, P2 and P3": "4 O at 1.51 to 1.55 Å", "O1, O2, O6 and O7": "1 P at 1.54 Å, 1 Li at 1.95 to 1.98 Å and 1 Sc at 2.07 to 2.11 Å", "O3, O10 and O12": "1 P at 1.54 to 1.55 Å, 2 Li (1 at 1.95 to 1.97 and 1 at 2.26 to 2.33 Å) and 1 Sc at 2.12 to 2.18 Å", "O4": "1 P at 1.55 Å, 2 Li at 2.00 and 2.18 Å and 1 Sc at 2.17 Å", "O5, O8 and O9": "1 P at 1.51 to 1.53 Å and 1 Sc at 1.98 to 2.00 Å (P–O–Sc 161 to 170°)", "O11": "1 P at 1.54 Å, 2 Li at 1.91 and 2.62 Å and 1 Sc at 2.20 Å"}, "shortest_distances_of_other_pairs_Å": {"Li–P": 2.6, "Li–Sc": 2.82, "Li–Li": 3.21}, "lowest_mixture_of_other_formulas": [{"formula": "ScPO4", "space_group": "I4_1/amd", "share_of_atoms": 0.6, "formation_energy_eV_per_atom": -3.164, "structure_is_from": "the Materials Project"}, {"formula": "Li3PO4", "space_group": "Pmn2_1", "share_of_atoms": 0.4, "formation_energy_eV_per_atom": -2.588, "structure_is_from": "the Materials Project"}], "energy_above_that_mixture_meV_per_atom": 19}, "notes_on_the_results": {"notes": ["Through its 4 O, Li1 shares edges with 2 Sc, and corners with 2 Li (Li–O–Li 99 to 108°) and 4 P. Through its 5 O, Li2 shares a face with 1 Sc, edges with 1 Li, 1 Sc and 1 P, and corners with 2 Li (Li–O–Li 99 to 105°) and 3 P. Through its 5 O, Li3 shares a face with 1 Sc, edges with 1 Li and 1 P, and corners with 2 Li (Li–O–Li 105 to 108°), 2 Sc and 3 P. Through its 6 O, Sc1 shares edges with 3 Li, and corners with 1 Li and 6 P. Through its 6 O, Sc2 shares faces with 2 Li, and corners with 1 Li and 6 P. Through its 4 O, P1 shares corners with 3 Li and 4 Sc. Through its 4 O, P2 shares edges with 2 Li, and corners with 2 Li and 4 Sc. Through its 4 O, P3 shares corners with 5 Li and 4 Sc.", "Another structure of this formula, one from the Materials Project in space group P2_1/c too, lies 1 meV per atom below the crystal, which counts as a tie, and has nearly the same volume.", "No moments survive from a start with parallel spins.", "The band gap is indirect, from Γ to a point near k = (0.3, 0.33, −0.35). The least direct gap lies at a point near k = (0, 0.11, 0). Here k is in the reciprocal axes of the conventional cell."]}, "run_times": {"relaxation_and_ground_state": ["The learned potential PET-MAD, first guess at the structure, which DFT may not use (80 atoms): 35 s on 4 vCPUs (AMD EPYC).", "r²SCAN single point, 2 runs (80 atoms): 23 s (12 k-points, spin-polarised) and 23 s (36 k-points) on 16 vCPUs (AMD EPYC).", "r²SCAN relaxation (80 atoms, 12 k-points, 6 steps): 24 s on 16 vCPUs (AMD EPYC).", "r²SCAN single point with band energies, 2 runs (80 atoms, 12 k-points): 15 s (bands at 20 k-points) and 41 s (bands at 50 k-points) on 16 vCPUs (AMD EPYC).", "Together these used 36 vCPU-minutes."]}}